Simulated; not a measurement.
{"formula": "YSbO4", "space_group": "I4_1/a", "property": "band gap", "method": {"name": "HSE06, without phonons or spin–orbit coupling, but for the values that name the coupling", "program": "dft", "known_error": "In our tests on crystals other than halides to which it gave 4 to 6 eV, HSE06 missed 14 measured band gaps by 0.4 eV on average, nearly always too narrow, and 28 edges of absorption by as much, either way."}, "notes": ["The change that spin–orbit coupling makes to the gap is from HSE06 made self-consistent with it.", "Coordinates of k are in the reciprocal axes of the conventional cell."], "caution": "The crystal's structure or ground state is in some doubt; see the notes after the results.", "structure": {"origin_choice": 2, "cell": {"a": 5.212, "c": 11.11}, "sites": [["Y", "4a", 0, 0.25, 0.125], ["Sb", "4b", 0, 0.25, 0.625], ["O", "16f", 0.1805, 0.0034, 0.2864]], "relaxed_in": "r²SCAN", "starting_structure": "a calculated one from the Alexandria database"}, "values": {"band_gap_eV": 4.43, "gap_type": "direct", "valence_top_at": "Γ", "conduction_bottom_at": "Γ", "least_direct_gap_eV": 4.43, "band_gap_with_spin_orbit_eV": 4.43, "least_direct_gap_with_spin_orbit_eV": 4.43}, "ground_state": {"method": "r²SCAN", "program": "dft", "energy_above_hull_meV_per_atom": 55, "band_gap_eV": 3.31, "band_gap_with_spin_orbit_eV": 3.32, "magnetic_order": "none"}, "notes_on_the_results": {"notes": ["The valence bands are as high at the zone-boundary point k = (0, 0, 1), to within 0.01 eV.", "The remaining notes are on the crystal's structure and ground state.", "The crystal lies 55 meV per atom above another structure of this formula, one from the Materials Project in space group P-1."]}, "run_times": {"this_property": ["HSE06 single point with band energies (12 atoms, 32 k-points, bands at 3 k-points): 6 s on 16 vCPUs (AMD EPYC).", "HSE06 single point (12 atoms, 32 k-points): 6 s on 16 vCPUs (Intel Xeon).", "HSE06+SOC single point (12 atoms, 32 k-points): 21 s on 16 vCPUs (AMD EPYC).", "Together these used 8.8 vCPU-minutes."]}}